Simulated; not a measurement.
{"formula": "In2HfO5", "space_group": "Pnma", "property": "relaxed structure and formation energy", "method": {"name": "r²SCAN", "program": "dft", "known_error": "On oxides and halides in our tests, it missed measured formation enthalpies by 0.07 eV per atom and volumes by 1% on average. Its competing phases and elements may have used any of our builds. Put on one zero, their energies agreed within 0.13 meV per atom in nine of ten, but about one magnetic run in fifty ended in another state."}, "notes": ["A learned potential took the relaxation's first steps, and DFT finished it. No distortion of lower symmetry was looked for, except any that an order of spins or orbitals brings, so the crystal may be unstable against one.", "The values with spin–orbit coupling rest on a further run, with no atom moved. All the others leave it out.", "The hull is built from a list of measured and predicted phases of these elements, in the same method. Most of those were relaxed by a learned potential and then loosely by DFT, which in a few left the potential's cell as it was.", "In our tests the cohesive energies of 22 transition metals missed by 0.4 eV per atom on average, and a compound carries its elements' errors in proportion.", "A label such as In1 counts that element's sites, in the structure's order.", "The formation energy is relative to tetragonal In, hcp Hf and O₂ molecules.", "Our list of phases has no other structure of this formula, so none was compared.", "The gap of an oxide of Zn, Cd, In or tetravalent Sn in r²SCAN is often half the real one."], "structure": {"cell": {"a": 7.367, "b": 3.629, "c": 15.323}, "sites": [["In", "4c", 0.0967, 0.25, 0.0859], ["In", "4c", 0.1698, 0.25, 0.7408], ["Hf", "4c", 0.1123, 0.25, 0.4231], ["O", "4c", 0.2643, 0.25, 0.3173], ["O", "4c", 0.3576, 0.25, 0.5012], ["O", "4c", 0.3711, 0.25, 0.15], ["O", "4c", 0.408, 0.25, 0.9668], ["O", "4c", 0.4316, 0.25, 0.6787]], "relaxed_in": "r²SCAN", "before_relaxation": {"source": "a calculated one from the Alexandria database", "space_group": "Pnma", "cell": {"a": 7.444, "b": 3.674, "c": 15.493}, "sites": [["In", "4c", 0.0959, 0.25, 0.0856], ["In", "4c", 0.1736, 0.25, 0.741], ["Hf", "4c", 0.1097, 0.25, 0.4232], ["O", "4c", 0.2576, 0.25, 0.3169], ["O", "4c", 0.3553, 0.25, 0.4996], ["O", "4c", 0.369, 0.25, 0.1493], ["O", "4c", 0.4139, 0.25, 0.9644], ["O", "4c", 0.4354, 0.25, 0.6776]]}}, "values": {"formation_energy_eV_per_atom": -2.473, "energy_above_hull_meV_per_atom": 109, "cohesive_energy_eV_per_atom": 5.64, "band_gap_eV": 2.2, "gap_is_direct": false, "least_direct_gap_eV": 2.27, "density_g_per_cm3": 7.91, "volume_Å3_per_atom": 12.8, "magnetic_order": "none", "formation_energy_with_spin_orbit_eV_per_atom": -2.471, "band_gap_with_spin_orbit_eV": 2.2, "least_direct_gap_with_spin_orbit_eV": 2.26, "dimensions_of_bonding": 3, "is_polar": false, "nearest_neighbours_Å": {"Hf–O": 1.94, "In–O": 2.14}, "neighbours": {"In1": "8 O (6 at 2.21 to 2.32 and 2 at 2.86 to 2.93 Å)", "In2": "6 O at 2.14 to 2.31 Å [InO₆ octahedron, angles 73 to 110°]", "Hf": "6 O at 1.94 to 2.26 Å", "O1": "1 Hf at 1.97 Å and 3 In (2 at 2.21 and 1 at 2.86 Å)", "O2 and O3": "1 Hf at 2.10 to 2.17 Å and 3 In at 2.21 to 2.31 Å", "O4": "3 Hf (2 at 1.94 and 1 at 2.26 Å, the nearest two 139° apart)", "O5": "4 In (1 at 2.14, 1 at 2.15 and 2 at 2.32 Å)"}, "shortest_distances_of_other_pairs_Å": {"Hf–Hf": 3.4, "In–In": 3.45, "In–Hf": 3.57}, "lowest_mixture_of_other_formulas": [{"formula": "In2O3", "space_group": "Ia-3", "share_of_atoms": 0.625, "formation_energy_eV_per_atom": -1.851, "structure_is_from": "the Materials Project"}, {"formula": "HfO2", "space_group": "P2_1/c", "share_of_atoms": 0.375, "formation_energy_eV_per_atom": -3.802, "structure_is_from": "the Materials Project"}], "energy_above_that_mixture_meV_per_atom": 109}, "notes_on_the_results": {"notes": ["Through its 8 O, In1 shares edges with 8 In and 4 Hf. Through its 6 O, In2 shares edges with 6 In, and corners with 2 In (In–O–In 119°) and 4 Hf. Through its 6 O, Hf shares edges with 4 In and 2 Hf, and corners with 4 In and 2 Hf (Hf–O–Hf 139°).", "No moments survive from a start with parallel spins.", "The band gap is indirect, from a point near k = (0.5, 0.29, 0.5) to Γ. The least direct gap lies at Γ. Here k is in the reciprocal axes of the conventional cell."]}, "run_times": {"relaxation_and_ground_state": ["The learned potential PET-MAD, first guess at the structure, which DFT may not use (32 atoms): 16 s on 4 vCPUs (AMD EPYC).", "r²SCAN single point, 2 runs (32 atoms): 11 s (30 k-points, spin-polarised) and 24 s (96 k-points) on 16 vCPUs (AMD EPYC).", "r²SCAN single point (32 atoms, 16 k-points): 9 s on 4 vCPUs (AMD EPYC).", "r²SCAN relaxation (32 atoms, 30 k-points, 6 steps): 44 s on 4 vCPUs (Intel Xeon 6975P-C).", "r²SCAN single point with band energies (32 atoms, 30 k-points, bands at 39 k-points): 24 s on 4 vCPUs (AMD EPYC 9R45).", "r²SCAN single point with band energies (32 atoms, 30 k-points, bands at 18 k-points): 11 s on 16 vCPUs (AMD EPYC).", "r²SCAN+SOC single point with band energies (32 atoms, 16 k-points, bands at 13 k-points): 24 s on 16 vCPUs (AMD EPYC).", "Together these used 25 vCPU-minutes."]}}